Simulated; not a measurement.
{"formula": "LaNiAu2", "space_group": "Cmcm", "property": "Bader charges", "method": {"name": "r²SCAN, with Bader's analysis of the density", "program": "our DFT code", "known_error": "In our tests on over 100 crystals, our DFT code's and VASP's mean charges of an element differed by 0.01 e in the median, and by about 0.3 e at most, in perchlorates, where our DFT code's match a calculation with all the electrons."}, "notes": ["A Bader charge is not an oxidation state: in a salt it's usually smaller, and in an alloy it also counts how the atoms share the space.", "Our own script averages the atoms' charges, and gives any maximum of the density on a bond between two like atoms of a non-metal or metalloid to those atoms.", "Electrons between the atoms, as in an electride, count as an atom's unless the density has a maximum there.", "The values leave out spin–orbit coupling."], "values": {"mean_charges_e": {"La": 1.59, "Ni": -0.07, "Au": -0.76}, "mean_basin_volumes_Å3": {"La": 20.3, "Ni": 13.1, "Au": 22.7}}, "structure": {"cell": {"a": 4.227, "b": 9.902, "c": 7.532}, "sites": [["La", "4c", 0, 0.064, 0.25], ["Ni", "4c", 0, 0.7791, 0.25], ["Au", "8f", 0, 0.3537, 0.0563]], "relaxed_in": "r²SCAN", "starting_structure": "a calculated one, made by putting other elements into a structure from the Materials Project or the Crystallography Open Database and relaxing it with the learned potential PET-OMat"}, "ground_state": {"method": "r²SCAN", "program": "our DFT code", "energy_above_hull_meV_per_atom": 45, "magnetic_order": "none"}, "run_times": {"this_property": ["Our DFT code, r²SCAN single point with Bader charges (8 atoms, 540 k-points): 30 s on 4 vCPUs (AMD EPYC)."]}}